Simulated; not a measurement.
{"material": "amorphous Ta₅₆Pb₂₉Ti₈Ge₇ oxide", "family": "optical oxide films and glasses", "design": {"base": "Ta", "second": "Ti", "second_percent": 8, "third": "Pb", "third_percent": 29, "fourth": "Ge", "fourth_percent": 7}, "nominal_atomic_percent": {"Ge": 2.34, "O": 66.56, "Pb": 9.7, "Ta": 18.73, "Ti": 2.68}, "method": "One cell of this glass, which learned potentials quenched from the melt and DFT then relaxed. One cell's values scatter about the glass's. Springs kept the hot anions from pairing. So fast a quench leaves more disorder than a real glass has, and the composition may really crystallise or unmix. VASP then calculated the cells in r²SCAN+rVV10 at one k-point, without spin. A learned potential proposes how the ions follow a strain or a field, and directions in which it slides are pinned. That can leave one cell's modulus a fifth too high. The moduli are Voigt's averages, an upper bound. Neighbours are counted within 1.32 times the cation's usual distance to its three nearest anions, and their means are over the cations. The mean bond length averages each kind of bond's median. The formation energy is from the elements' crystals and molecules, with no correction. The electrons' responses are plain r²SCAN's. The spectrum is of independent electrons on a finer mesh, with the empty bands raised by HSE06's shift. Tauc's line is fitted where α is 30,000 to 200,000 per cm, and no gap is given where it ends well below the cells' lowest transitions. The index is at 633 nm, from ε∞ in a finite field, with that spectrum's dispersion.", "check_against_measurements": {"summary": "Against measurements on dense films and bulk glasses of oxides and oxynitrides, this method's mean error, and its root-mean-square error in a change, were: density 1% low and 5% (45 cases); Young's modulus 18% low and 21% (29 cases); index 1% high and 3% (34 cases); dielectric constant κ 3% low and 37% (76 cases); Tauc gap 13% low and 23% (31 cases, and 1 with no value). Over amorphous materials of all sorts, they were 1% high and 2% for 50 bond lengths, and 1% high and 13% for 53 coordination numbers. No formation energy or thermal conductivity was compared.", "properties": {"density": {"bar": "met", "least_change_taken_as_resolved": "12%"}, "Young's modulus": {"bar": "missed, with an error in a change of 21% (23% among films), against a bar of 11% and 64% for predicting no change", "least_change_taken_as_resolved": "26%"}, "refractive index": {"bar": "missed, with an error in a change of 4.1% among films, against a bar of 3.5% and 19% for predicting no change", "least_change_taken_as_resolved": "7%"}, "dielectric constant κ": {"bar": "missed, with an error in a change of 37% (45% among films), against a bar of 15% and 90% for predicting no change", "least_change_taken_as_resolved": "57%"}, "Tauc gap": {"bar": "missed, with an error in a change of 23%, against a bar of 9% and 39% for predicting no change", "least_change_taken_as_resolved": "26%"}, "mean bond length": {"bar": "missed, with an error in a change of 2.7% among films, against a bar of 2% and 22% for predicting no change", "least_change_taken_as_resolved": "4%"}, "mean coordination number": {"bar": "missed, with an error in a change of 13% (15% among films), against a bar of 10% and 69% for predicting no change", "least_change_taken_as_resolved": "17%"}}}, "atoms_in_the_cell": {"Ge": 2, "O": 65, "Pb": 10, "Ta": 18, "Ti": 3}, "density_g_per_cm3": 7.256, "youngs_modulus_gpa": 69.373, "mean_coordination": 5.697, "mean_bond_length_angstrom": 2.144, "formation_energy_ev_per_atom": -2.648, "static_dielectric_constant": 19.833, "refractive_index": 2.125, "tauc_gap_ev": 4.205, "bulk_modulus_gpa": 49.673, "shear_modulus_gpa": 27.372, "electronic_dielectric_constant": 4.308, "hse06_gap_between_levels_at_gamma_ev": 4.204, "failures": [], "structure_from_the_learned_potential": {"cubic_cell_side_angstrom": 11.573, "positions_angstrom": {"Ge": [[3.061, 5.532, 4.648], [8.801, 11.297, 0.036]], "O": [[4.997, 4.876, 9.464], [4.927, 1.093, 11.317], [6.981, 5.286, 3.313], [6.429, 0.733, 2.202], [3.296, 3.37, 10.748], [10.325, 6.881, 4.651], [0.792, 1.068, 6.131], [7.255, 1.459, 8.354], [7.232, 8.607, 7.437], [8.794, 10.669, 6.426], [2.972, 8.205, 2.236], [11.203, 4.101, 6.613], [10.62, 9.055, 2.849], [1.15, 3.343, 1.864], [9.646, 1.798, 6.876], [6.731, 7.027, 9.786], [9.114, 11.222, 1.896], [0.483, 6.532, 6.653], [0.914, 7.052, 1.247], [0.252, 11.432, 3.583], [2.648, 4.924, 6.215], [2.222, 1.376, 3.779], [8.116, 4.935, 0.079], [5.585, 9.643, 2.388], [11.562, 5.67, 9.094], [1.361, 3.289, 8.205], [3.318, 5.15, 1.4], [10.516, 10.434, 11.56], [7.288, 1.957, 5.393], [6.342, 11.224, 6.322], [8.851, 4.906, 5.182], [5.399, 8.98, 5.189], [7.586, 10.367, 4.004], [7.648, 4.912, 8.763], [1.443, 0.328, 10.639], [3.181, 10.174, 3.917], [5.858, 6.323, 6.984], [5.745, 3.368, 1.758], [8.398, 7.273, 2.014], [10.82, 2.568, 4.018], [2.708, 5.807, 8.899], [3.484, 7.243, 4.87], [7.411, 10.243, 0.336], [1.068, 9.839, 5.713], [7.843, 7.84, 4.871], [8.107, 1.438, 0.204], [3.595, 9.822, 0.007], [11.312, 1.394, 8.889], [5.2, 7.036, 2.666], [1.083, 8.162, 10.509], [1.163, 9.97, 1.251], [11.431, 1.047, 1.399], [4.319, 4.65, 3.854], [6.528, 3.118, 10.601], [11.086, 5.107, 0.532], [9.98, 7.185, 11.139], [3.517, 7.249, 11.163], [1.636, 5.533, 3.576], [3.392, 0.221, 6.118], [9.352, 0.195, 9.956], [0.042, 10.096, 8.693], [9.66, 5.196, 2.676], [9.207, 6.645, 7.392], [1.677, 5.265, 11.162], [5.454, 5.571, 0.264]], "Pb": [[5.139, 0.879, 4.766], [10.787, 9.233, 6.834], [5.715, 8.302, 0.141], [8.725, 2.518, 9.713], [4.744, 2.433, 9.23], [0.766, 8.037, 3.916], [1.071, 2.871, 10.684], [2.975, 0.225, 0.813], [8.586, 3.075, 3.68], [4.262, 7.88, 6.945]], "Ta": [[1.47, 5.208, 1.671], [11.478, 2.219, 7.178], [4.398, 8.631, 3.468], [10.284, 5.765, 6.168], [9.349, 5.951, 0.945], [7.923, 0.864, 6.743], [3.694, 5.318, 10.821], [2.288, 8.554, 0.468], [2.023, 11.33, 5.003], [0.149, 6.553, 10.728], [11.361, 11.33, 9.964], [7.314, 6.714, 8.015], [0.536, 1.833, 2.967], [8.43, 6.429, 3.763], [11.054, 10.601, 2.006], [1.454, 5.168, 7.735], [7.244, 9.541, 5.743], [6.272, 1.969, 0.662]], "Ti": [[6.663, 5.069, 10.334], [7.213, 10.686, 2.283], [5.307, 5.186, 2.384]]}}, "structure_relaxed_by_dft": {"cubic_cell_side_angstrom": 11.507, "positions_angstrom": {"Ge": [[3.054, 5.457, 4.612], [8.765, 11.23, 0.044]], "O": [[4.977, 4.804, 9.404], [4.934, 1.013, 11.255], [6.963, 5.197, 3.281], [6.371, 0.712, 2.274], [3.259, 3.305, 10.706], [10.223, 6.918, 4.654], [0.836, 1.069, 6.065], [7.164, 1.51, 8.265], [7.101, 8.599, 7.426], [8.681, 10.657, 6.445], [2.952, 8.097, 2.23], [11.146, 4.106, 6.607], [10.561, 8.969, 2.829], [1.149, 3.297, 1.826], [9.586, 1.805, 6.803], [6.678, 6.972, 9.738], [9.063, 11.144, 1.908], [0.524, 6.513, 6.564], [0.878, 7.019, 1.216], [0.274, 11.362, 3.584], [2.641, 4.812, 6.166], [2.27, 1.378, 3.732], [8.057, 4.876, 0.113], [5.567, 9.555, 2.399], [11.478, 5.645, 9.004], [1.355, 3.244, 8.174], [3.288, 5.094, 1.388], [10.448, 10.348, 11.497], [7.27, 2.089, 5.288], [6.278, 11.287, 6.097], [8.802, 4.906, 5.164], [5.315, 8.952, 5.201], [7.656, 10.219, 3.972], [7.627, 4.883, 8.703], [1.447, 0.311, 10.582], [3.145, 10.087, 3.852], [5.805, 6.275, 6.925], [5.69, 3.303, 1.763], [8.276, 7.268, 2.004], [10.816, 2.597, 4.057], [2.709, 5.733, 8.85], [3.464, 7.171, 4.85], [7.356, 10.192, 0.343], [1.125, 9.792, 5.726], [7.724, 7.787, 4.901], [8.104, 1.444, 0.252], [3.611, 9.748, 0.023], [11.261, 1.323, 8.788], [5.183, 6.965, 2.667], [1.081, 8.125, 10.433], [1.166, 9.915, 1.24], [11.332, 1.051, 1.405], [4.308, 4.555, 3.835], [6.488, 3.064, 10.549], [10.992, 5.077, 0.517], [9.885, 7.16, 11.044], [3.496, 7.173, 11.096], [1.608, 5.487, 3.562], [3.461, 0.277, 6.04], [9.305, 0.195, 9.889], [0.066, 9.962, 8.636], [9.655, 5.254, 2.684], [9.165, 6.69, 7.382], [1.64, 5.212, 11.089], [5.429, 5.507, 0.276]], "Pb": [[5.061, 1.28, 4.632], [10.703, 9.21, 6.757], [5.711, 8.224, 0.188], [8.685, 2.535, 9.624], [4.709, 2.314, 9.171], [0.79, 7.993, 3.938], [1.021, 2.814, 10.666], [2.98, 0.211, 0.841], [8.579, 3.101, 3.581], [4.195, 7.833, 6.978]], "Ta": [[1.436, 5.175, 1.656], [11.426, 2.204, 7.112], [4.36, 8.551, 3.484], [10.225, 5.769, 6.156], [9.268, 5.958, 0.936], [7.839, 0.937, 6.644], [3.66, 5.245, 10.758], [2.283, 8.487, 0.467], [2.073, 11.273, 4.978], [0.132, 6.52, 10.652], [11.31, 11.216, 9.889], [7.259, 6.686, 7.956], [0.549, 1.821, 2.968], [8.36, 6.434, 3.763], [10.989, 10.529, 2.009], [1.438, 5.117, 7.675], [7.143, 9.539, 5.728], [6.256, 1.915, 0.678]], "Ti": [[6.621, 5.023, 10.273], [7.174, 10.584, 2.3], [5.303, 5.133, 2.357]]}}, "run_times": ["melt and quench on the learned potential PET-MAD-S 1.6 (with VASP's single points, to correct its pressure), 6 runs (96 to 102 atoms): 8,726 to 9,168 s each on 4 vCPUs (AMD EPYC).", "r²SCAN+rVV10 relaxation in VASP, 6 runs (96 to 102 atoms): 1,599 to 7,457 s each on 16 vCPUs (AMD EPYC).", "r²SCAN response to a field in VASP, 4 runs (96 to 102 atoms): 2,172 to 2,923 s each on 16 vCPUs (AMD EPYC).", "r²SCAN response to a field in VASP (again, by damped steps, as the Born charges had missed their sum rule), 4 runs (96 to 102 atoms): 2,531 to 4,950 s each on 16 vCPUs (AMD EPYC, Intel Xeon).", "r²SCAN+rVV10 force constants in VASP, 4 runs (96 to 102 atoms): 1,042 to 2,173 s each on 16 vCPUs (AMD EPYC, Intel Xeon).", "r²SCAN+rVV10 elastic constants in VASP, 6 runs (96 to 102 atoms): 1,098 to 3,086 s each on 16 vCPUs (AMD EPYC).", "HSE06 levels in VASP, 4 runs (96 to 102 atoms): 269 to 531 s each on 16 vCPUs (AMD EPYC).", "r²SCAN optical spectrum in VASP, 4 runs (96 to 102 atoms): 415 to 1,358 s each on 16 vCPUs (AMD EPYC)."]}